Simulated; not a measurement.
{"property": "XPS core-level shifts at a defect", "host": "bixbyite In₂O₃", "formula": "In2O3", "space_group": "Ia-3", "defect": "a vacancy of O", "symbol": "v_O(0)", "charge": 0, "series": ["Core-level shifts of the host's atoms around native defects in bixbyite In₂O₃"], "method": "Every value is calculated by DFT, and not measured, in the plane-wave PAW program VASP 6.6.1. The cell has 160 sites, on a lattice from r²SCAN in our DFT code, with one mean-value k-point, a cutoff of 410 eV and the PAW files In_d and O. The start is the lowest state of this charge in an earlier search of many sites, shapes and spins, in r²SCAN and HSE06. Its relaxation is in the meta-GGA r²SCAN, as a closed shell. That state's bonds, charges and core levels are used to choose at most three atoms, within 5.5 Å of the defect. On that structure, r²SCAN, the screened hybrid HSE06 and the GGA PBEsol give each one's binding energy as the difference of two total energies (ΔSCF), without and with a whole core hole. Its electron leaves the cell, the valence electrons relax, and the atoms and the other core electrons are held. The hole has no spin, and there is no spin–orbit coupling. Such an energy holds a constant of the PAW file, so only its shift is given, from a reference in the same supercell. Our own code aligns each cell with the perfect one by its far atoms' core levels, and takes out the potential of a charged defect's images, as Kumagai and Oba's point charges (Phys. Rev. B 89, 195205) in the crystal's calculated static permittivity. Bader charges are from critic2, with the smooth valence density summed in the whole density's basins, so they can differ from all-electron ones. The warm-ups start from neutral atoms' density, which in a charged cell draws a harmless warning from VASP's mixer (BRMIX).", "definitions": "A positive shift is to a higher binding energy. It's that between two peaks of one sample, with one Fermi level, in the limit of few defects. A defect that moves the Fermi level also moves all the peaks together, which isn't counted. A charged defect's own potential is counted, with no screening by free carriers or by a nearby defect of the other sign. The initial-state part is from the Kohn–Sham core level in the ground state, and the screening part is the rest, which is negative where the electrons screen the hole better than at the reference. The final state is the one that an SCF with a closed shell reached, and there are no satellites, widths or intensities. Few atoms lie beside a dilute defect, so a shift doesn't show that its peak could be seen. A small v is a vacancy.", "lab_check": "This method missed its lab check, whose mark was a mean miss of 25%. On 36 shifts of a host's atom with one or two known bonds changed, r²SCAN's mean miss was 0.63 eV, or 56% of the measured shifts' mean size (59% in HSE06 and 52% in PBEsol). Of the 34 that were measured at 0.3 eV or more, it gave 33 the right sign and 1 almost no shift, but it gave the smaller shift of Si–H in silicon the wrong sign. All are lines of O, C, Si, Ge or As, so no metal's line was checked, and none was measured at a lone defect in a bulk crystal. They are of the same bond at a surface, at an interface or in a film, where its strain, screening and charge differ. Our shift was too large in 13 of the 14 where our defect was charged (mostly O–H), and too small in 15 of the 22 where it was neutral. On 6 shifts between two forms of a guest, mostly in heavily doped or implanted samples, r²SCAN's mean miss was 2.55 eV (89%), with every sign right. Most of that miss is from two shifts in SiO₂ between forms of opposite charge, which it made about 2.5 times too large.", "known_error": "In our tests in r²SCAN, a cell about twice as large moved 35 shifts at 16 charged defects by a mean 0.02 eV (1.5% of their mean size) and at most 0.08, and 12 shifts at 6 neutral ones by a mean 0.04 eV (6%) and at most 0.15, at a deep defect in silicon. A cutoff of 600 eV with harder PAW files for the light elements moved 20 shifts by a mean 0.01 eV (0.7%). Like atoms' core levels in the perfect cells differ by up to 0.04 eV, and mostly by under 0.01, so a shift of under 0.1 eV means little. Searching 61 defects again, with three times the random moves, found a lower state at 7 of their 183 stable charges (4%).", "notes": ["In the search for starts, HSE06 made this charge the lowest at no Fermi level in the gap.", "Any electrons in the empty site are counted in its neighbours' Bader charges, and can be shared out unevenly among like atoms, so only their sum is reliable."], "lines": [{"line": "In 3d", "atom": "In1", "which": "the In whose bonds the defect changes most, or one of several such, which is on or near a site of its own, 2.1 Å from the nearest part of the defect", "neighbours_in_r²SCAN": "5 O at 2.12 to 2.24 Å", "Bader_charge_in_r²SCAN_e": 1.52, "against": "the line of In on the same kind of site in the perfect crystal", "note": "With the hole the far atoms feel only part of the charge that they do of a hole in the perfect crystal (51% in r²SCAN, 55% in HSE06 and 46% in PBEsol). So some charge may have fallen towards that hole, or another final state may lie close by, and this shift is less sure.", "shift_eV": {"r²SCAN": -0.32, "HSE06": -0.42, "PBEsol": -0.1}, "shift_from_the_mean_line_of_all_its_sites_eV": {"r²SCAN": -0.31, "HSE06": -0.41, "PBEsol": -0.09}, "agreement_between_methods": "The three methods don't settle the sign, as at least one is within 0.1 eV of zero. They span 0.32 eV, or 114% of their mean size.", "parts_in_r²SCAN_eV": {"initial_state": 0.4, "screening": -0.72}, "alignment_and_images_included_in_r²SCAN_eV": 0.01, "reference_sites_in_r²SCAN": [{"share": 0.25, "neighbours": "6 O at 2.18 Å", "Bader_charge_e": 1.94, "shift_from_the_mean_eV": -0.04}, {"is_this_atom's": true, "share": 0.75, "neighbours": "6 O at 2.13 to 2.23 Å", "Bader_charge_e": 1.93, "shift_from_the_mean_eV": 0.01}]}, {"line": "O 1s", "atom": "O5", "which": "of the O at and around the defect, the one with the largest initial-state shift, which is on or near a site of its own, 2.7 Å from the nearest part of the defect", "neighbours_in_r²SCAN": "4 In at 2.12 to 2.25 Å", "Bader_charge_in_r²SCAN_e": -1.27, "against": "the line of O in the perfect crystal", "note": "With the hole the far atoms feel only part of the charge that they do of a hole in the perfect crystal (72% in PBEsol). So some charge may have fallen towards that hole, or another final state may lie close by, and this shift is less sure.", "shift_eV": {"r²SCAN": 0.07, "HSE06": 0.01, "PBEsol": 0.2}, "agreement_between_methods": "The three methods don't settle the sign, as at least one is within 0.1 eV of zero. They span 0.19 eV.", "parts_in_r²SCAN_eV": {"initial_state": 0.39, "screening": -0.32}, "alignment_and_images_included_in_r²SCAN_eV": 0.01, "reference_sites_in_r²SCAN": [{"neighbours": "4 In at 2.13 to 2.23 Å", "Bader_charge_e": -1.29}]}], "structure_in_r²SCAN": {"shape": "A 4-fold site of O is empty.", "largest_force_eV_per_Å": 0.03, "triplet_above_the_closed_shell_at_this_structure_and_k_point_eV": 0.72, "nearest_and_most_shifted_atoms": {"columns": "atom, x, y and z (Å from the defect's middle), Bader charge (e), and initial-state shift (eV; In 3d and O 1s) from its own site in the perfect crystal, or for one of the defect's own atoms from its reference", "rows": ["In1 -0.953 -1.086 -1.482 +1.52 +0.40", "In2 -1.003 1.428 1.331 +1.67 +0.41", "In3 1.622 -0.815 1.385 +1.73 +0.36", "In4 1.262 1.476 -1.233 +1.76 +0.33", "O5 2.686 0.427 -0.067 -1.27 +0.39", "O6 0.468 0.097 -2.695 -1.27 +0.35", "O7 0.376 0.440 2.687 -1.27 +0.35", "O8 0.454 2.711 0.356 -1.27 +0.31", "O9 -1.913 -2.206 0.038 -1.28 +0.17", "O10 -2.302 0.473 -2.310 -1.28 +0.05", "O11 0.459 -2.323 2.319 -1.28 +0.10", "O12 -2.397 0.081 2.315 -1.28 +0.11", "O13 -2.313 2.402 -0.097 -1.28 +0.12", "O14 0.377 -2.675 -2.307 -1.28 +0.01", "O15 2.709 -2.329 0.378 -1.28 +0.08", "O16 0.012 2.876 -2.412 -1.29 +0.06"]}, "primitive_cell_Å": ["5.0785 5.0785 5.0785", "5.0785 -5.0785 -5.0785", "-5.0785 5.0785 -5.0785"], "supercell_matrix": [[-1, 1, 0], [-1, -1, -2], [-1, -2, -1]], "nearest_image_Å": 14.4}, "run_times": ["r²SCAN relaxation in VASP, with core levels and a triplet's single point (159 atoms): 1,368 s on 16 vCPUs (AMD EPYC).", "r²SCAN relaxation of the perfect cell in VASP, with core levels and Bader charges (160 atoms): 545 s on 16 vCPUs (AMD EPYC).", "r²SCAN single point in VASP, and its Bader charges in critic2, 2 runs (159 to 160 atoms): 613 to 965 s each on 16 vCPUs (AMD EPYC).", "r²SCAN single points without a core hole and with each, in VASP, from a semilocal warm-up, 3 runs (159 to 160 atoms): 1,473 to 2,943 s each on 16 vCPUs (AMD EPYC, Intel Xeon).", "HSE06 single point without a core hole, in VASP, from a semilocal warm-up, 2 runs (159 to 160 atoms): 1,614 to 2,351 s each on 16 vCPUs (AMD EPYC, Intel Xeon).", "HSE06 single point with a core hole, in VASP, from a semilocal warm-up, 5 runs (159 to 160 atoms): 1,408 to 2,764 s each on 16 vCPUs (AMD EPYC, Intel Xeon).", "PBEsol single points without a core hole and with each, in VASP, from a semilocal warm-up, 3 runs (159 to 160 atoms): 446 to 1,126 s each on 16 vCPUs (AMD EPYC).", "PBEsol single point without a core hole, in VASP, from a semilocal warm-up (160 atoms): 215 s on 16 vCPUs (AMD EPYC)."]}